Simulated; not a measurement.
{"formula": "CoNSe", "space_group": "C2/m", "property": "magnetic moments under pressure", "method": {"name": "r²SCAN+rVV10, from cells of slightly less and more volume with the shape and atoms relaxed, at 0 K", "program": "dft", "known_error": "In our tests of r²SCAN on three strongly magnetic metals, the net moment's fall with pressure was within 12% of the measured one in two of them, but three times too small in YFe₂, and in 29 crystals whose d ln m/d ln V was 1 or more, another meta-GGA found no magnetic order in half, and typically differed by a factor of two in the rest."}, "notes": ["Its molecules, chains or layers are only weakly bound to one another, so the modulus, and any slope per GPa, is rough.", "The remaining notes are on the crystal's structure and ground state.", "r²SCAN+rVV10 can give a metal moments that are too large, or that the real one lacks, and can choose the wrong order.", "r²SCAN puts the magnetic metals Cr, Fe and Co too low in energy beside many of their compounds, so this crystal's energy above the hull may be too high."], "caution": "The crystal's structure or ground state is in some doubt; see the notes after the results.", "values": {"log_moment_slope_with_log_volume": 0.39, "hydrostatic_bulk_modulus_GPa": 11.0}, "structure": {"cell": {"a": 5.39, "b": 5.195, "c": 8.687, "beta": 104.33}, "sites": [["Co", "4g", 0, 0.257, 0], ["N", "4i", 0.0994, 0, 0.5353], ["Se", "4i", 0.3053, 0, 0.1705]], "relaxed_in": "r²SCAN+rVV10", "starting_structure": "a calculated one from the Alexandria database"}, "ground_state": {"method": "r²SCAN+rVV10", "program": "dft", "energy_above_hull_meV_per_atom": 97, "magnetic_order": "antiferromagnetic"}, "notes_on_the_results": {"notes": ["With 2% less and more volume (steps of 0.02 in ln V), and the shape and atoms relaxed, in the same magnetic order, the pressure changes by +0.24 and −0.19 GPa, which is a bulk modulus of 11.0 GPa. Each 1% of volume changes a by 0.03%, b by 0.09% and c by 0.79%, and the angles too.", "The integral of the spin density's size, which is 0.67 μB per atom, changes by −0.86% when squeezed and by +0.72% when stretched, so d ln m/d ln V is 0.39.", "The remaining notes are on the crystal's structure and ground state.", "A non-collinear magnetic order, of which none was calculated, is likely to be lower.", "In its magnetic order, a distortion shifts atoms by up to 0.01 Å, which is averaged out in the structure that is given."]}, "run_times": {"this_property": ["r²SCAN+rVV10 relaxation in a fixed cell, 9 runs (24 atoms, 192 k-points, spin-polarised): from 76 s (5 steps) to 3.0 min (7 steps) on 16 vCPUs, summing to 17 min."]}}